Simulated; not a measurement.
{"formula": "Pd5Au2Zn2", "space_group": "C2/m", "property": "relaxed structure and formation energy", "method": {"name": "r²SCAN", "program": "dft", "known_error": "On alloys and other crystals with few anions or none in our tests, it missed measured formation enthalpies by 0.05 eV per atom and volumes by 1.5% on average. Its competing phases and elements may have used any of our builds. Put on one zero, their energies agreed within 0.13 meV per atom in nine of ten, but about one magnetic run in fifty ended in another state."}, "notes": ["A learned potential took the relaxation's first steps, and DFT finished it. No distortion of lower symmetry was looked for, except any that an order of spins or orbitals brings, so the crystal may be unstable against one.", "The values with spin–orbit coupling rest on a further run, with no atom moved. All the others leave it out.", "The hull is built from a list of measured and predicted phases of these elements, in the same method. Most of those were relaxed by a learned potential and then loosely by DFT, which in a few left the potential's cell as it was.", "In our tests the cohesive energies of 22 transition metals missed by 0.4 eV per atom on average, and a compound carries its elements' errors in proportion.", "The states at the Fermi level are averaged over about 0.1 eV.", "A label such as Pd1 counts that element's sites, in the structure's order.", "The formation energy is relative to fcc Pd (ferromagnetic in r²SCAN, unlike the real metal; the moments lower that metal by about 10 meV per Pd atom), fcc Au and hcp Zn.", "Our list of phases has no other structure of this formula, so none was compared."], "structure": {"cell": {"a": 11.968, "b": 4.015, "c": 6.008, "beta": 109.22}, "sites": [["Pd", "2a", 0, 0, 0], ["Pd", "4i", 0.1169, 0, 0.6853], ["Pd", "4i", 0.4443, 0, 0.6651], ["Au", "4i", 0.2226, 0, 0.3148], ["Zn", "4i", 0.3479, 0, 0.006]], "relaxed_in": "r²SCAN", "before_relaxation": {"source": "a calculated one from the Alexandria database", "space_group": "C2/m", "cell": {"a": 12.076, "b": 4.046, "c": 6.095, "beta": 109.21}, "sites": [["Pd", "2a", 0, 0, 0], ["Pd", "4i", 0.1162, 0, 0.6845], ["Pd", "4i", 0.4444, 0, 0.6645], ["Au", "4i", 0.2227, 0, 0.3166], ["Zn", "4i", 0.3474, 0, 0.0053]]}}, "values": {"formation_energy_eV_per_atom": -0.312, "energy_above_hull_meV_per_atom": 50, "cohesive_energy_eV_per_atom": 3.68, "band_gap_eV": 0.0, "states_at_fermi_level_per_eV_per_atom": 0.35, "unenhanced_sommerfeld_coefficient_mJ_per_K2_per_mol_of_atoms": 0.82, "density_g_per_cm3": 12.88, "volume_Å3_per_atom": 15.14, "magnetic_order": "none", "formation_energy_with_spin_orbit_eV_per_atom": -0.316, "band_gap_with_spin_orbit_eV": 0.0, "states_at_fermi_level_with_spin_orbit_per_eV_per_atom": 0.35, "dimensions_of_bonding": 3, "is_polar": false, "nearest_neighbours_Å": {"Pd–Zn": 2.62, "Pd–Pd": 2.7, "Pd–Au": 2.71}, "neighbours": {"Pd1": "6 Pd (2 at 2.70 and 4 at 2.76 Å), 2 Au at 2.71 Å and 4 Zn at 2.72 Å [cuboctahedron]", "Pd2": "3 Zn (2 at 2.67 and 1 at 2.80 Å), 6 Pd at 2.70 to 2.95 Å and 3 Au (2 at 2.78 and 1 at 2.90 Å) [cuboctahedron]", "Pd3": "2 Zn at 2.62 and 2.66 Å, 7 Pd at 2.73 to 2.85 Å and 3 Au (1 at 2.79 and 2 at 2.86 Å) [cuboctahedron]", "Au": "7 Pd at 2.71 to 2.90 Å, 3 Zn (2 at 2.72 and 1 at 2.74 Å) and 2 Au at 2.91 Å [cuboctahedron]", "Zn": "7 Pd at 2.62 to 2.80 Å, 3 Au (2 at 2.72 and 1 at 2.74 Å) and 2 Zn at 3.07 Å [cuboctahedron]"}, "lowest_mixture_of_other_formulas": [{"formula": "Pd2AuZn", "space_group": "P4/mmm", "share_of_atoms": 0.444, "formation_energy_eV_per_atom": -0.401, "structure_is_from": "Alexandria"}, {"formula": "Pd2Zn", "space_group": "Pnma", "share_of_atoms": 0.333, "formation_energy_eV_per_atom": -0.48, "structure_is_from": "the Materials Project"}, {"formula": "PdAu", "space_group": "I4_1/amd", "share_of_atoms": 0.222, "formation_energy_eV_per_atom": -0.111, "structure_is_from": "our own calculations"}], "energy_above_that_mixture_meV_per_atom": 50}, "notes_on_the_results": {"notes": ["No lower state came from starting with parallel spins."]}, "run_times": {"relaxation_and_ground_state": ["The learned potential PET-MAD, first guess at the structure, which DFT may not use (9 atoms): 11 s on 4 vCPUs (AMD EPYC).", "r²SCAN single point, 4 runs (9 atoms): from 12 s (225 k-points, light settings) to 23 s (225 k-points, spin-polarised, light settings) on 4 vCPUs (AMD EPYC), summing to 72 s.", "r²SCAN single point (9 atoms, 672 k-points): 11 s on 16 vCPUs (AMD EPYC).", "r²SCAN relaxation (9 atoms, 288 k-points, 5 steps): 14 s on 16 vCPUs (AMD EPYC).", "r²SCAN single point with band energies (9 atoms, 360 k-points, bands at 463 k-points): 17 s on 16 vCPUs (AMD EPYC).", "r²SCAN single point with density of states (9 atoms, 128 k-points, 1,024-point k-mesh for the density of states): 14 s on 16 vCPUs (AMD EPYC).", "r²SCAN+SOC single point with density of states (9 atoms, 128 k-points, 1,024-point k-mesh for the density of states): 53 s on 16 vCPUs (AMD EPYC).", "Together these used 35 vCPU-minutes."]}}